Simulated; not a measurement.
{"formula": "Ti2Fe2RhPtGa2", "space_group": "P-4m2", "property": "orbital make-up of the electronic states", "method": {"name": "r²SCAN, with Löwdin's projections of the states", "program": "our DFT code", "known_error": "In our tests on 61 crystals, our DFT code and VASP agreed within 0.05 eV on a centre and 1 point on a share nine times in ten, but another choice of orbitals often changes a share by 10 to 60% of itself, and typically moves a centre by 0.1 eV, or by 0.3 for an early metal's d and 0.7 for a metal's p."}, "notes": ["Our DFT code projects the states on free atoms' orbitals, made orthogonal by Löwdin's method, and our own script averages over energy, so counts and shares are approximate.", "A shell's centre is the mean energy of the middle 80% of its filled states, over all its element's atoms, and its marks are the means around their 10% and 90% points. Its count includes its share of the bonds, so a formally empty shell has one too.", "Energies are from the Fermi level, and states are counted down to −12 eV, or −17 for Ti 3d, Ga 4s and Ga 4p. A shell may have gaps between its marks, so its centre is a mean and needn't be a level. Weight in a distant band can pull a mark far out, and the centre too.", "Densities of states are of both spins, and are converged to about 5%, except beside narrow peaks and in dips. Those at the Fermi level are averaged over about 0.1 eV, so beside a steep edge they take in its tail.", "The rest of the states lies in shells that aren't named, such as most elements' outer s, or in no orbital, as between the atoms. Most metals' empty p shells aren't projected on, so their neighbours' counts and shares take in part of that weight.", "These states are calculated without spin–orbit coupling, which would split Pt 5d.", "The remaining notes are on the crystal's structure and ground state.", "r²SCAN puts the magnetic metals Cr, Fe and Co too low in energy beside many of their compounds, so one that has been made can seem unstable, most of all where that element is among its competing phases.", "r²SCAN can give a metal moments that are too large, or that the real one lacks, and can choose the wrong order."], "caution": "The crystal's structure or ground state is in some doubt; see the notes after the results.", "values": {"filled_shells": {"Ti 3d": {"electrons_per_atom": 2.8, "centre_eV": -2.41, "lower_mark_eV": -5.5, "upper_mark_eV": -0.6}, "Fe 3d": {"electrons_per_atom": 6.9, "centre_eV": -1.7, "lower_mark_eV": -3.7, "upper_mark_eV": -0.5}, "Rh 4d": {"electrons_per_atom": 8.3, "centre_eV": -3.36, "lower_mark_eV": -4.9, "upper_mark_eV": -1.6}, "Pt 5d": {"electrons_per_atom": 8.9, "centre_eV": -4.48, "lower_mark_eV": -5.9, "upper_mark_eV": -2.4}, "Ga 4s": {"electrons_per_atom": 1.2, "centre_eV": -7.63, "lower_mark_eV": -9.3, "upper_mark_eV": -2.7}, "Ga 4p": {"electrons_per_atom": 2.6, "centre_eV": -3.7, "lower_mark_eV": -6.2, "upper_mark_eV": -1.0}}, "states_at_the_fermi_level_per_eV_per_atom": 0.27, "mean_states_per_eV_per_atom_in_ranges_from_the_fermi_level": {"−1.5 to 0 eV": 0.88, "−0.3 to 0 eV": 0.4, "0 to 0.3 eV": 0.36, "0 to 1.5 eV": 0.49}, "shares_at_the_fermi_level_percent": {"Fe 3d": 40, "Ti 3d": 26, "Ga 4p": 11, "Rh 4d": 9, "Pt 5d": 5, "Ga 4s": 1, "the rest": 7}, "states_at_the_fermi_level_per_eV_per_atom_of_its_element": {"Ti 3d": 0.28, "Fe 3d": 0.43, "Rh 4d": 0.2, "Pt 5d": 0.12, "Ga 4s": 0.014, "Ga 4p": 0.12}}, "structure": {"cell": {"a": 4.225, "c": 6.109}, "sites": [["Ti", "2g", 0, 0.5, 0.2451], ["Fe", "1a", 0, 0, 0], ["Fe", "1c", 0.5, 0.5, 0.5], ["Rh", "1b", 0.5, 0.5, 0], ["Pt", "1d", 0, 0, 0.5], ["Ga", "2g", 0, 0.5, 0.7535]], "relaxed_in": "r²SCAN", "starting_structure": "a calculated one from the Open Quantum Materials Database"}, "ground_state": {"method": "r²SCAN", "program": "our DFT code", "energy_above_hull_meV_per_atom": 52, "magnetic_order": "antiferromagnetic"}, "notes_on_the_results": {"notes": ["Within 1.5 eV of the Fermi level the density of states, per eV and atom and averaged over about 0.1 eV, is highest (1.28) at −0.70 eV. It stays above half of that from −2.68 to −0.28 eV, which reaches beyond those 1.5 eV. Within 1.5 eV of the Fermi level it is lowest (0.27) at the Fermi level.", "The remaining notes are on the crystal's structure and ground state.", "In its magnetic order, a distortion shifts atoms by up to 0.01 Å, which is averaged out in the structure that is given."]}, "run_times": {"this_property": ["Our DFT code, r²SCAN single point with density of states (32 atoms, 150 k-points, 704-point k-mesh for the density of states, spin-polarised): 13 min on 16 vCPUs (AMD EPYC)."]}}